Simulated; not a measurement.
{"formula": "MnSO3·3H2O", "space_group": "P2_1/c", "property": "band gap and magnetic moments under pressure", "method": {"name": "r²SCAN+U+rVV10 (U = 1.7 eV on Mn), from cells of slightly less and more volume with the shape and atoms relaxed, at 0 K", "program": "dft", "known_error": "In our tests of r²SCAN on nine mostly stiff crystals without moments, the gap's dE/d ln V was on average 1.0 eV from the measured one and its dE/dP 7 meV per GPa, though a soft crystal's error per GPa can be many times that, and those tests say nothing of a magnet's slopes."}, "notes": ["Its molecules, chains or layers are only weakly bound to one another, so the modulus, and any slope per GPa, is rough.", "The remaining notes are on the crystal's structure and ground state.", "In our tests on oxides of divalent Mn or Ni, the gap in r²SCAN with a U was mostly too narrow, by up to 1.8 eV.", "r²SCAN+U+rVV10 can choose the wrong magnetic order, or give one to a crystal that really has none."], "caution": "Some of these results are doubtful; see the notes after them.", "values": {"gap_slope_with_pressure_meV_per_GPa": null, "gap_slope_with_log_volume_eV": null, "least_direct_gap_slope_with_log_volume_eV": null, "log_moment_slope_with_log_volume": 0.01, "hydrostatic_bulk_modulus_GPa": 48.5}, "structure": {"cell": {"a": 6.638, "b": 8.74, "c": 10.384, "beta": 123.69}, "sites": [["Mn", "4e", 0.2168, 0.2402, 0.1415], ["H", "4e", 0.2202, 0.5224, 0.4784], ["H", "4e", 0.3083, 0.6852, 0.7685], ["H", "4e", 0.3199, 0.6751, 0.1006], ["H", "4e", 0.4739, 0.5419, 0.8532], ["H", "4e", 0.4836, 0.0049, 0.131], ["H", "4e", 0.471, 0.6757, 0.0242], ["S", "4e", 0.0003, 0.5701, 0.1736], ["O", "4e", 0.0437, 0.6399, 0.3228], ["O", "4e", 0.0575, 0.7044, 0.1], ["O", "4e", 0.2134, 0.0398, 0.7321], ["O", "4e", 0.3125, 0.0343, 0.0763], ["O", "4e", 0.4669, 0.6542, 0.8585], ["O", "4e", 0.4832, 0.6601, 0.1226]], "relaxed_in": "r²SCAN+U+rVV10 (U = 1.7 eV on Mn)", "starting_structure": "a calculated one from the Materials Project"}, "ground_state": {"method": "r²SCAN+U+rVV10", "program": "dft", "energy_above_hull_meV_per_atom": 28, "band_gap_eV": 5.08, "magnetic_order": "antiferromagnetic"}, "notes_on_the_results": {"notes": ["With 2% less and more volume (steps of 0.02 in ln V), and the shape and atoms relaxed, in the same magnetic order, the pressure changes by +1.01 and −0.93 GPa, which is a bulk modulus of 48.5 GPa. Each 1% of volume changes a by 0.31%, b by 0.49% and c by 0.22%, and the angles too.", "The r²SCAN+U+rVV10 gap changes by −32 meV when squeezed and by +4 meV when stretched. Those make no single slope. The squeezed side alone gives a dE/d ln V of 1.62 eV and the stretched side 0.19, and neither counts as a result.", "The least direct gap changes by −27 meV when squeezed and by 0 meV when stretched. Those make no single slope. The squeezed side alone gives a dE/d ln V of 1.35 eV and the stretched side 0.02, and neither counts as a result.", "The integral of the spin density's size, which is 0.36 μB per atom, changes by −0.03% when squeezed and by +0.03% when stretched, so d ln m/d ln V is 0.01."]}, "run_times": {"this_property": ["r²SCAN+U+rVV10 relaxation in a fixed cell, 7 runs (56 atoms, 90 k-points, spin-polarised): from 2.1 min (4 steps) to 5.7 min (8 steps) on 16 vCPUs, summing to 24 min.", "r²SCAN+U+rVV10 single point with band energies, 3 runs (56 atoms, 90 k-points, spin-polarised): from 67 s (bands at 31 k-points) to 1.9 min (bands at 30 k-points) on 16 vCPUs, summing to 4.6 min.", "Together these used 7.8 vCPU-hours."]}}